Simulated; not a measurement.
{"fragment": "AlH2(N(CH3)2)", "formula": "AlC2H8N", "face": "NiAl(100)", "about": "Part of a network of reactions for the thermal atomic layer deposition of NiAl on itself. The slab was cut from the crystal at rev-vdW-DF2's lattice (a = 2.881 Å), and is 8.6 Å thick, with its lowest 57% of atoms held and Al outermost. In rev-vdW-DF2 its surface energy is 26% above that of the lowest face that was tried, (110), at chemical potentials midway between those of the film's equilibria with its two neighbouring solids. In rev-vdW-DF2's tests of this slab with Cl, CO and an adatom, a finer k-mesh than the energies' moved an energy of adsorption by up to 0.02 eV (1.4%), a wider cell (where the site was the same) by 0.007 eV (0.4%), and more held layers by 0.03 eV (1.9%), where the percentages are of those energies' mean size.", "method": "Plane-wave PAW DFT. rev-vdW-DF2 made the structures and vibrations, from starts that learned potentials proposed, and r²SCAN+rVV10, optB88-vdW and RPBE are single points on those structures. optB88-vdW is close kin to rev-vdW-DF2, so their agreement shows little, and RPBE has no dispersion, so it binds large fragments too weakly. A star marks what is adsorbed. Each fragment is alone in its cell on a clean face, where a film that grows is crowded and rough. Energies are electronic, with no zero-point energy unless they say so. The slab is Al48Ni36, with its lowest 48 atoms held, in a cell of 1.00 nm² by 27.5 Å, with a dipole correction. Its k-mesh is 2×2 shifted for structures and 3×3 shifted for energies, which are extrapolated from a Gaussian smearing of 0.2 eV. Each energy had a search for lower electronic states. rev-vdW-DF2's also tested for a magnet, and the other methods have spin only where it found one. Free molecules and solids were relaxed in rev-vdW-DF2 too, in cells and meshes of their own, and each method has one cutoff for them and the slab. Atoms count as bonded within 1.22 times the sum of their covalent radii plus 0.1 Å, and hollows of different stacking aren't told apart. Wavenumbers are with the slab held still, so by the reduced mass the stretch of a bond to one of its atoms is too low, by up to about half where that atom is much the lighter.", "search": "The learned potential PET-MAD relaxed 112 starts, which were made by docking it at random sites. It then tried 64 changes to the lowest. Another learned potential relaxed 144 more starts. DFT relaxed 5 of the proposed structures.", "known_errors": ["Against 9 binding energies of H, O and small molecules on Ru, Rh and Ir, derived from measurements, the mean absolute error was 0.33 eV (29% of the mean size) in rev-vdW-DF2, 0.49 (43%) in r²SCAN+rVV10, 0.33 (29%) in optB88-vdW and 0.29 (25%) in RPBE. In rev-vdW-DF2, all of them were too strong. RPBE's error is mostly that of NH₃ and two alkanes, which it binds too weakly or not at all. In rev-vdW-DF2, 7 differences between them of over 0.2 eV (0.61 on average) were 25% off, and 100% had the right sign. So rev-vdW-DF2 missed our pass mark (0.2 eV and 25%, with differences under 50% off and 85% right in sign). Trends between faces are barely tested. No measured case had a halogen, a precursor or a large ligand, or was on Mo or a compound.", "In all 26 whole reactions that were checked against tabulated enthalpies (of metal halides, carbonyls and RuO₄), all four methods put the way from the gaseous precursor to the film too far uphill, by a mean 1.6 to 1.9 eV a molecule (47% to 57% of the mean size). Their spread doesn't show this error, and how it's shared among the steps is unknown.", "A random 75 early fragments were searched again, about three times as hard and from another seed. In rev-vdW-DF2 that found a state over 0.1 eV lower (3% of a mean formation energy) in 6 of them, by at most 0.8 eV. The larger ones among them had had about 50 to 65 starts on PET-MAD, where later ones have 112."], "first_starts_that_became_something_else_on_PET-MAD": {"AlH(N(CH3)2)* + H*": 15}, "adsorption_energy_eV": {"reaction": "AlH2(N(CH3)2)(g) → AlH2(N(CH3)2)*", "rev-vdW-DF2": -3.09, "r²SCAN+rVV10": -3.47, "optB88-vdW": -3.07, "RPBE": -2.05, "range": "1.42 eV, 49% of their mean size (0.40 eV without RPBE)", "signs": "agree"}, "formation_energy_eV": {"reaction": "Al(solid) + 2 CH4(g) + NH3(g) → AlH2(N(CH3)2)* + 1.5 H2(g)", "rev-vdW-DF2": -0.72, "r²SCAN+rVV10": -0.72, "optB88-vdW": -0.92, "RPBE": 0.72, "range": "1.64 eV, 213% of their mean size (0.20 eV without RPBE)", "signs": "differ, but only by RPBE's"}, "desorption": {"about": "Whole, by detailed balance with an ideal gas, assuming that every collision sticks with no barrier, on 15 sites a nm². It may react sooner. The adsorbate's atoms vibrate harmonically on a rigid slab, with imaginary modes and those under 50 cm⁻¹ raised to that, which understates the entropy of what is loosely bound.", "°C": [200, 300, 400], "rev-vdW-DF2_zero_point_change_on_adsorbing_eV": 0.08, "free_energy_of_adsorption_at_10_Pa_eV": {"rev-vdW-DF2": [-1.61, -1.32, -1.02], "r²SCAN+rVV10": [-1.99, -1.69, -1.4], "optB88-vdW": [-1.59, -1.29, -1.0], "RPBE": [-0.57, -0.28, 0.02]}, "log10_rate_constant_per_s": {"rev-vdW-DF2": [-13.2, -7.7, -3.8], "r²SCAN+rVV10": [-17.2, -10.9, -6.6], "optB88-vdW": [-13.0, -7.4, -3.6], "RPBE": [-2.1, 1.5, 4.0], "range": [15.1, 12.4, 10.6], "range_without_RPBE": [4.2, 3.5, 3.0]}}, "in_rev-vdW-DF2": {"bonded": "Al to 4 Al and 1 Ni; N to 1 Al; H to 1 Al (×2)", "bonds_to_the_slab_Å": {"Al1–Al(s)": [2.53, 2.73, 2.74, 2.81], "Al1–Ni(s)": [2.84], "N6–Al(s)": [2.02], "H11–Al(s)": [1.7], "H12–Al(s)": [1.7]}, "own_bonds_Å": {"Al1–N6": 2.01, "C2–N6": 1.48, "N6–C7": 1.48, "Al1–H11": 1.86, "Al1–H12": 1.86}, "bader_charge_e": -1.46, "bader_charges_e": {"Al1": 1.1, "C2": 0.29, "N6": -1.5, "C7": 0.29}, "work_function_eV": {"clean": 4.22, "with_it": 3.71}, "d_band_centre_of_the_bonded_atoms_when_clean_eV": -1.98, "largest_move_of_a_slab_atom_Å": 0.2, "wavenumbers_cm-1": "102 135 169 189 219 219 233 257 324 367 435 500 693 712 890 939 985 1011 1078 1088 1135 1198 1384 1391 1399 1413 1420 1432 1438 1447 2894 2899 2948 2950 3022 3026", "poses_and_their_eV_above_it_on_the_structures_mesh": [["Al to 4 Al and 1 Ni; N to 1 Al; H to 1 Al (×2)", 0.0], ["Al to 4 Al; N to 1 Al; H to 1 Al", 0.09], ["Al to 3 Al; N to 1 Al; H to 1 Al", 0.21], ["Al to 4 Al; H to 1 Al (×2)", 0.56]], "structure_Å": "Al1 0.00 0.00 1.66; C2 -2.16 -1.65 2.85; H3 -3.24 -1.85 2.91; H4 -1.67 -2.50 2.36; H5 -1.77 -1.56 3.88; N6 -1.92 -0.38 2.11; C7 -2.62 0.68 2.86; H8 -3.70 0.46 2.92; H9 -2.22 0.75 3.89; H10 -2.50 1.66 2.38; H11 0.26 -1.84 1.66; H12 -0.47 1.80 1.66; Ni(s) -0.24 -0.04 -1.16; Al(s) 1.92 0.39 0.07; Al(s) -2.31 -0.45 0.13; Al(s) 0.21 -2.15 -0.01; Al(s) -0.64 2.07 0.00"}, "run_times": ["a search for a fragment's poses with the learned potential PET-MAD (96 atoms): 478 s on 16 vCPUs (Intel Xeon).", "relaxations with a learned potential, and not DFT (96 atoms): 25 s on one shared H100.", "rev-vdW-DF2 relaxation of a slab, 6 runs (84 to 96 atoms): 53 to 192 s each on 16 vCPUs (AMD EPYC, Intel Xeon).", "rev-vdW-DF2 single point on a slab, with a search for lower electronic states, 4 runs (84 to 96 atoms): 37 to 436 s each on 16 vCPUs (AMD EPYC, Intel Xeon).", "r²SCAN+rVV10 single point on a slab, with a search for lower electronic states, 2 runs (84 to 96 atoms): 130 to 256 s each on 16 vCPUs (AMD EPYC, Intel Xeon).", "optB88-vdW single point on a slab, with a search for lower electronic states, 2 runs (84 to 96 atoms): 73 to 80 s each on 16 vCPUs (AMD EPYC, Intel Xeon).", "RPBE single point on a slab, with a search for lower electronic states, 2 runs (84 to 96 atoms): 39 to 44 s each on 16 vCPUs (AMD EPYC, Intel Xeon).", "rev-vdW-DF2 force constants of an adsorbate by finite differences in the DFT code, 2 runs (96 atoms): 541 to 1,591 s each on 16 vCPUs (AMD EPYC, Intel Xeon)."]}